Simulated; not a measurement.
{"formula": "CsMgPO4·6H2O", "space_group": "F-43m", "property": "large polarons", "method": {"name": "r²SCAN, by Fröhlich's model and Feynman's solution of it, from the band masses, the Born charges and the vibrations at Γ", "program": "dft", "known_error": "In our tests on six simple semiconductors and halides, the electrons' coupling lay within 20% of the value that follows from measurements in five (listed by Devreese, arXiv:cond-mat/0004497) and was half of it in CuCl (whose measured phonon we took from memory), and holes, edges of d or f bands and compounds of Pb, Bi or Po weren't tested."}, "notes": ["Masses are in electron masses, at the polar phonons' energy from each band edge, and α is the Fröhlich coupling. The model leaves out short-range forces, which can trap a carrier whatever its α.", "The remaining notes are on the crystal's structure and ground state.", "The gap in r²SCAN is typically 20 to 30% too narrow, by our tests."], "caution": "Some of these results are doubtful; see the notes after them.", "structure": {"cell": {"a": 10.019}, "sites": [["Cs", "4a", 0, 0, 0], ["Mg", "4c", 0.25, 0.25, 0.25], ["H", "48h", 0.1922, 0.1922, 0.5117], ["P", "4b", 0.5, 0.5, 0.5], ["O", "16e", 0.5891, 0.5891, 0.5891], ["O", "24g", 0.0439, 0.25, 0.25]], "relaxed_in": "r²SCAN", "starting_structure": "a measured one from the Crystallography Open Database"}, "values": {"electron_frohlich_coupling": null, "electron_polaron_binding_meV": null, "electron_polaron_mass_m_e": null, "hole_frohlich_coupling": null, "hole_polaron_binding_meV": null, "hole_polaron_mass_m_e": null, "mean_longitudinal_polar_phonon_meV": null}, "ground_state": {"method": "r²SCAN", "program": "dft", "energy_above_hull_meV_per_atom": 0, "magnetic_order": "none"}, "notes_on_the_results": {"notes": ["A vibration at Γ is imaginary, at 45i cm⁻¹, so the crystal would distort. That vibration's kinetic energy is 97% O.", "ε∞ is 2.25. What follows is for the undistorted crystal, and leaves out any vibration that stays imaginary with the long wave's own field. By the others, 1/ε∞ − 1/ε₀, as a mean over directions, is 0.351. The longitudinal polar modes that screen most lie between 6 and 130 meV. One mean stands for them only roughly. Of all this, only ε∞ counts as a value.", "Electrons, at Γ: the conductivity mass is 0.51, and α uses ⟨√m⟩² = 0.51. Summed over the polar modes, α is 6.66, and with a mean phonon of 32 meV the length √(ħ/2mω) is 15.3 Å. The polaron is bound by 244 meV, and its mass is 5.6. The polaron's binding and mass are unsure, since so strongly coupled a carrier may well trap itself and hop, which a large polaron's model doesn't describe. None of these numbers for the electrons counts as a value, since the crystal would distort.", "Holes, at L: the conductivity mass is 3.2, and α uses ⟨√m⟩² = 3.7. Summed over the polar modes, α is 18.07, and with a mean phonon of 32 meV the length √(ħ/2mω) is 5.7 Å. The polaron is bound by 1200 meV, and its mass is 14000. With the band's anisotropy, the coupling is taken to add to the polaron's mass as α = 22.14 would in a round band. By direction and band, the masses run from about 2.2 to 16 or more, so one mass stands for them only roughly. The polaron's binding and mass are unsure, since so strongly coupled a carrier may well trap itself and hop, which a large polaron's model doesn't describe. None of these numbers for the holes counts as a value, since the crystal would distort."]}, "run_times": {"this_property": ["r²SCAN DFPT Γ-point phonons, permittivity and Born charges with their ground state (25 atoms, 4×4×4 k-mesh, further k-points of its own for the field's response): 42 s on 16 vCPUs (AMD EPYC).", "r²SCAN single point with band energies, 2 runs (25 atoms, 4×4×4 k-mesh): 7 s (bands at 49 k-points) and 8 s (bands at 35 k-points) on 16 vCPUs (AMD EPYC).", "Together these used 15 vCPU-minutes."]}}